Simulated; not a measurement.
{"material": "amorphous SiO₂/largely crystalline HfO₂ with an oxide layer of 50% Ga and 50% Po", "family": "dipole layers between amorphous silica and largely crystalline hafnia", "design": {"dopant": "Ga", "codopant": "Po", "share": 50}, "added_cations_1e14_per_cm2": {"Ga": 3.63, "Po": 3.63}, "method": "Learned potentials made this structure. NEP89 quenched the two films, and PET-MAD relaxed them, and then, with every mass set to 25 u, melted the middle of the stack at 5000 K, held it at 3200 K for 4.5 ps, cooled it to 1400 K in 9 ps and then to 100 K, and relaxed it. r²SCAN at 500 eV (PAW, Γ point, dipole correction) then relaxed it for up to 12 steps, towards 0.12 eV/Å. Atoms tagged 0 stayed where the potentials put them, and those tagged 2 moved as one body. The undoped stacks' and crystalline oxides' values were calculated beforehand in the DFT code, with the same PAW files. A threshold shift is the vacuum step of a blank, which is the same stack with a layer of HfO₂, less this stack's.", "check_against_measurements": "This method missed its check: for six elements, differences between mean shifts were 0.32 V off, where 0.25 was allowed and predicting no change gives 0.44. That supports a large change's direction, and not its size. The other quantities are unchecked. No measured shift was compared for Ga. No measured shift was compared for Po.", "limits": "There is no silicon channel, gate metal or fixed charge, and the layer was put at the interface by hand. The potentials have no explicit long-range electrostatics. PET-MAD's energies favour large dipoles more than r²SCAN's do, so it probably exaggerates differences between layers. The slab's free faces can set its gap. The melt's height is fixed by an assumed volume for each oxide, which the added thickness mostly repeats.", "note": "This is one small glass. Its step scatters from glass to glass by 0.6 to 1.2 V, depending on the layer, so only the mean of many is a prediction. A state's shares are as the DFT code divides it among the atoms, and another division would give other shares.", "zero_of_the_shifts": "The blank only adds HfO₂ to HfO₂, which should shift nothing, yet its vacuum step lies 0.26 ± 0.05 V from that of the stack with no layer, for an unknown cause. So the zero of these shifts is unsure by about that much, and those from the blank were mostly more negative than the measured ones.", "threshold_shift_of_all_cells_V": {"mean": -0.516, "standard_error": 0.066, "cells": 127, "mean_from_the_stack_with_no_layer": -0.252}, "r2SCAN": {"vacuum_step_hafnia_less_silica_eV": -1.242, "slab_gap_eV": 3.404, "highest_filled_state_shares": {"O": 0.94, "Si": 0.0, "Hf": 0.04, "Ga": 0.01, "Po": 0.01}, "lowest_empty_state_shares": {"O": 0.45, "Si": 0.02, "Hf": 0.04, "Ga": 0.0, "Po": 0.48}, "threshold_shift_V": -0.613, "largest_force_left_eV_per_angstrom": 1.266, "dopants": {"Ga": {"effective_coordination_number": 4.08, "oxygen_bond_angstrom": 1.856, "share_of_its_oxygens_on_Si": 0.43, "share_of_its_oxygens_on_Hf": 0.43}, "Po": {"effective_coordination_number": 3.24, "oxygen_bond_angstrom": 2.044, "share_of_its_oxygens_on_Si": 0.38, "share_of_its_oxygens_on_Hf": 0.62}}, "Si_O_Si_bridges": 42, "oxygens_on_one_Si": 12, "O_O_bonds": 0}, "structure_from_the_learned_potentials": {"cell_angstrom": [10.5, 10.5, 29.0], "elements": "O O O O O O O O O O Si O O Si O Si O Si Si Si O O Si O Si Si O O O O O O O O O Si Si Si Si O O O O Si Si Si Si O O O O O O Si O Si Si Si O Si Si O O O Si O O O O O O O Hf O O Hf O O O Hf Hf O Hf O Hf Hf Hf Hf O Hf O O Hf O O O Hf Hf Hf O O O O O O O O O O O O Hf Hf O Hf Hf O O O Hf O O Hf O O O O O Hf O O O O O O Hf O O Hf O O O O Hf O O O Ga Po O Ga O O Ga O Po Po O Po O O O O O Ga O", "tags": "0000001010011001100101110011100000010111111100110101001010111010101111111112112222111122112121221122222111122212112212111111212121221221221122221111111111111111111111", "positions_angstrom": [[5.554, 1.892, 6.242], [6.562, 4.452, 5.734], [10.26, 9.547, 7.679], [0.335, 1.472, 8.798], [4.855, 10.169, 7.606], [3.696, 0.195, 5.266], [8.734, 2.145, 11.081], [0.95, 10.071, 5.353], [8.462, 2.34, 13.537], [6.982, 8.707, 7.707], [5.445, 3.518, 6.536], [8.041, 6.507, 14.946], [1.86, 1.411, 12.244], [2.313, 3.588, 6.17], [0.058, 5.784, 7.945], [3.618, 7.199, 9.806], [2.507, 4.899, 12.757], [0.138, 5.9, 6.33], [1.889, 1.726, 8.402], [4.458, 7.917, 12.641], [4.656, 7.613, 8.512], [2.066, 7.133, 9.238], [3.367, 2.764, 17.08], [8.044, 3.487, 9.088], [2.177, 0.62, 5.726], [10.296, 10.442, 9.008], [4.439, 0.789, 11.491], [1.148, 9.23, 12.818], [9.513, 0.18, 12.587], [8.821, 9.131, 5.649], [3.919, 3.954, 6.078], [5.776, 3.847, 8.126], [0.394, 7.495, 5.981], [2.238, 0.575, 7.334], [6.264, 9.827, 5.466], [5.869, 0.448, 10.836], [7.304, 8.705, 6.094], [3.091, 1.665, 11.237], [0.818, 6.043, 9.38], [0.155, 6.137, 12.899], [8.685, 0.543, 9.082], [6.479, 5.444, 10.272], [3.825, 8.173, 11.121], [2.806, 4.666, 11.173], [7.601, 5.665, 6.176], [6.919, 4.729, 8.93], [8.314, 1.24, 12.344], [5.116, 9.1, 13.57], [7.612, 5.646, 7.799], [3.843, 5.717, 10.456], [9.173, 5.46, 5.73], [6.434, 1.6, 9.841], [2.057, 3.175, 7.717], [10.387, 9.056, 6.137], [0.212, 9.682, 10.348], [5.102, 0.3, 6.122], [6.603, 5.66, 11.882], [5.566, 8.991, 8.472], [1.464, 4.772, 10.205], [10.346, 9.455, 11.926], [8.022, 1.951, 9.629], [7.103, 7.134, 5.639], [5.802, 6.982, 12.38], [1.957, 2.213, 5.304], [9.582, 6.645, 11.842], [1.336, 4.87, 5.82], [5.845, 9.556, 9.977], [8.199, 5.848, 12.092], [3.514, 3.23, 11.161], [10.095, 6.559, 10.307], [2.759, 1.357, 9.678], [6.948, 0.418, 12.089], [10.066, 0.324, 16.386], [8.512, 7.187, 20.016], [8.276, 3.332, 17.43], [1.376, 7.298, 22.202], [1.382, 6.469, 15.506], [8.593, 4.626, 19.78], [8.376, 5.932, 23.678], [10.126, 4.633, 23.306], [4.878, 2.049, 22.205], [4.878, 5.93, 23.674], [9.848, 3.259, 18.945], [8.387, 0.998, 15.793], [10.386, 0.378, 19.637], [6.902, 2.074, 16.46], [6.624, 9.882, 23.304], [6.629, 4.636, 23.305], [3.282, 0.665, 14.359], [6.936, 5.66, 19.582], [6.625, 8.409, 21.912], [2.783, 8.389, 17.301], [1.375, 2.047, 22.206], [1.262, 1.877, 20.145], [1.375, 8.738, 23.727], [8.374, 0.68, 23.681], [3.013, 8.266, 19.203], [10.306, 6.19, 19.456], [10.124, 9.884, 23.305], [3.127, 3.159, 21.92], [10.126, 3.159, 21.918], [8.373, 8.739, 23.724], [4.88, 3.489, 23.731], [4.808, 1.748, 20.193], [1.436, 7.226, 20.127], [3.258, 1.146, 17.308], [5.286, 4.618, 19.446], [4.873, 0.68, 23.677], [10.126, 8.409, 21.915], [3.126, 8.41, 21.915], [0.473, 1.464, 14.696], [8.376, 7.297, 22.199], [8.522, 4.993, 16.256], [10.348, 7.496, 17.821], [4.875, 7.298, 22.2], [3.127, 4.633, 23.307], [4.291, 9.872, 19.373], [1.377, 5.928, 23.675], [10.274, 4.95, 17.541], [8.224, 8.256, 17.806], [1.687, 9.926, 19.486], [8.809, 1.8, 20.017], [6.125, 0.161, 19.654], [3.141, 3.176, 18.654], [8.377, 3.49, 23.731], [5.819, 0.81, 15.24], [10.123, 5.88, 21.719], [6.949, 9.0, 19.066], [8.376, 2.047, 22.206], [2.682, 5.866, 18.09], [1.376, 3.487, 23.734], [3.119, 0.631, 21.72], [0.102, 1.609, 17.901], [3.126, 5.882, 21.72], [10.122, 0.631, 21.721], [3.052, 1.092, 19.426], [4.876, 8.738, 23.728], [6.623, 0.632, 21.72], [3.356, 5.005, 19.688], [6.02, 4.399, 12.712], [1.373, 0.679, 23.679], [6.628, 5.882, 21.717], [6.629, 3.16, 21.917], [3.125, 9.885, 23.305], [3.328, 7.32, 13.615], [6.63, 8.577, 16.335], [4.508, 7.057, 20.006], [1.143, 8.074, 16.513], [4.392, 9.98, 15.475], [0.874, 4.477, 19.715], [1.784, 6.374, 13.666], [7.6, 6.22, 17.713], [4.844, 3.107, 16.434], [1.518, 5.135, 16.822], [6.9, 3.986, 15.352], [10.42, 3.06, 13.55], [7.635, 8.44, 14.604], [9.159, 8.862, 15.897], [5.047, 4.345, 14.591], [1.089, 9.688, 15.601], [9.408, 9.911, 18.198], [9.279, 8.229, 12.074], [6.446, 1.181, 18.088], [9.985, 4.19, 15.092], [1.628, 0.208, 13.816], [2.344, 3.636, 16.157]]}, "structure_after_r2SCAN": {"cell_angstrom": [10.5, 10.5, 29.0], "elements": "O O O O O O O O O O Si O O Si O Si O Si Si Si O O Si O Si Si O O O O O O O O O Si Si Si Si O O O O Si Si Si Si O O O O O O Si O Si Si Si O Si Si O O O Si O O O O O O O Hf O O Hf O O O Hf Hf O Hf O Hf Hf Hf Hf O Hf O O Hf O O O Hf Hf Hf O O O O O O O O O O O O Hf Hf O Hf Hf O O O Hf O O Hf O O O O O Hf O O O O O O Hf O O Hf O O O O Hf O O O Ga Po O Ga O O Ga O Po Po O Po O O O O O Ga O", "tags": "0000001010011001100101110011100000010111111100110101001010111010101111111112112222111122112121221122222111122212112212111111212121221221221122221111111111111111111111", "positions_angstrom": [[5.554, 1.892, 6.242], [6.562, 4.452, 5.734], [10.26, 9.547, 7.679], [0.335, 1.472, 8.798], [4.855, 10.169, 7.606], [3.696, 0.195, 5.266], [8.698, 2.277, 11.156], [0.95, 10.071, 5.353], [8.638, 2.272, 13.658], [6.982, 8.707, 7.707], [5.445, 3.518, 6.536], [7.836, 6.431, 14.816], [2.01, 1.514, 12.157], [2.313, 3.588, 6.17], [0.058, 5.784, 7.945], [3.619, 7.206, 9.774], [2.275, 4.66, 12.573], [0.138, 5.9, 6.33], [1.889, 1.726, 8.402], [4.578, 7.862, 12.516], [4.656, 7.613, 8.512], [2.098, 7.136, 9.166], [4.006, 2.827, 16.682], [8.066, 3.494, 9.062], [2.177, 0.62, 5.726], [10.296, 10.442, 9.008], [4.53, 0.786, 11.458], [1.31, 9.326, 12.721], [9.687, 0.31, 12.484], [8.821, 9.131, 5.649], [3.919, 3.954, 6.078], [5.776, 3.847, 8.126], [0.394, 7.495, 5.981], [2.238, 0.575, 7.334], [6.264, 9.827, 5.466], [5.967, 0.422, 10.836], [7.304, 8.705, 6.094], [3.247, 1.706, 11.131], [0.862, 6.054, 9.327], [0.338, 6.468, 12.875], [8.718, 0.553, 9.2], [6.514, 5.356, 10.322], [3.853, 8.19, 11.062], [2.811, 4.61, 11.043], [7.601, 5.665, 6.176], [6.919, 4.729, 8.93], [8.384, 1.273, 12.388], [5.046, 9.052, 13.489], [7.612, 5.646, 7.799], [3.828, 5.738, 10.46], [9.173, 5.46, 5.73], [6.477, 1.612, 9.864], [2.057, 3.175, 7.717], [10.387, 9.056, 6.137], [0.332, 9.681, 10.296], [5.102, 0.3, 6.122], [6.785, 5.767, 11.86], [5.566, 8.991, 8.472], [1.492, 4.726, 10.056], [10.476, 9.534, 11.877], [8.054, 1.993, 9.674], [7.103, 7.134, 5.639], [5.985, 7.105, 12.196], [1.957, 2.213, 5.304], [9.725, 6.797, 11.811], [1.336, 4.87, 5.82], [5.907, 9.548, 9.968], [8.379, 5.931, 12.027], [3.661, 3.259, 10.991], [10.216, 6.654, 10.285], [2.817, 1.341, 9.628], [7.058, 0.399, 12.083], [10.622, 0.194, 16.168], [9.222, 7.1, 19.682], [9.231, 3.121, 16.918], [2.161, 7.317, 21.879], [1.862, 6.428, 15.365], [9.397, 4.482, 19.48], [9.16, 5.951, 23.354], [10.911, 4.652, 22.983], [5.663, 2.068, 21.882], [5.663, 5.948, 23.351], [10.648, 3.138, 18.606], [8.796, 0.397, 15.552], [11.19, 0.292, 19.366], [7.584, 1.96, 15.853], [7.409, 9.9, 22.981], [7.414, 4.655, 22.982], [3.592, 0.84, 14.219], [7.676, 5.453, 19.36], [7.409, 8.428, 21.589], [3.467, 8.393, 17.053], [2.16, 2.066, 21.883], [1.986, 1.88, 19.786], [2.16, 8.757, 23.404], [9.159, 0.698, 23.358], [3.88, 8.352, 18.95], [11.1, 6.101, 19.24], [10.909, 9.902, 22.982], [3.912, 3.177, 21.597], [10.911, 3.178, 21.595], [9.158, 8.757, 23.401], [5.664, 3.508, 23.408], [5.575, 1.844, 19.869], [2.309, 7.147, 19.782], [4.053, 1.186, 16.94], [5.96, 4.581, 19.209], [5.657, 0.698, 23.353], [10.911, 8.427, 21.592], [3.911, 8.429, 21.591], [0.804, 1.478, 14.55], [9.16, 7.316, 21.876], [9.28, 4.939, 16.079], [11.075, 7.423, 17.691], [5.66, 7.316, 21.877], [3.912, 4.652, 22.984], [5.155, 9.984, 18.951], [2.162, 5.947, 23.352], [10.98, 4.897, 17.339], [8.927, 8.161, 17.841], [2.522, 9.934, 19.253], [9.521, 1.719, 19.655], [6.987, 0.434, 19.26], [3.897, 3.16, 18.296], [9.162, 3.509, 23.408], [6.281, 0.802, 14.874], [10.908, 5.899, 21.396], [7.925, 9.262, 19.064], [9.161, 2.065, 21.883], [3.584, 5.774, 17.614], [2.16, 3.506, 23.411], [3.903, 0.65, 21.397], [0.839, 1.456, 17.594], [3.911, 5.901, 21.397], [10.906, 0.65, 21.398], [3.855, 1.148, 19.114], [5.66, 8.756, 23.405], [7.408, 0.65, 21.397], [4.0, 5.009, 19.346], [6.252, 4.628, 12.912], [2.158, 0.697, 23.356], [7.412, 5.9, 21.394], [7.414, 3.179, 21.594], [3.909, 9.903, 22.982], [3.644, 6.902, 13.342], [7.178, 8.596, 16.559], [5.321, 7.108, 19.684], [1.792, 8.009, 16.382], [4.695, 10.182, 15.342], [1.78, 4.453, 19.382], [1.989, 6.204, 13.538], [8.271, 6.103, 17.495], [5.358, 3.363, 15.921], [2.202, 5.082, 16.6], [7.62, 4.03, 15.278], [10.752, 2.95, 13.263], [7.996, 8.567, 14.767], [9.717, 8.426, 15.722], [6.077, 5.138, 14.871], [1.635, 9.609, 15.44], [10.233, 9.768, 17.949], [9.342, 8.37, 12.038], [7.11, 1.412, 17.617], [10.572, 4.348, 14.629], [2.002, 0.236, 13.654], [2.724, 3.482, 15.936]]}, "run_times": ["melt and quench of 2 cells with the learned potential PET-MAD, 64 runs (166 atoms): 2,006 to 6,921 s each on 4 vCPUs (AMD EPYC, Intel Xeon).", "r²SCAN relaxation, 128 runs (166 atoms): 451 to 1,874 s each on 16 vCPUs (AMD EPYC, Intel Xeon).", "HSE06 single point, 4 runs (166 atoms): 658 to 1,834 s each on 16 vCPUs (AMD EPYC, Intel Xeon)."]}